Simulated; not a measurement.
{"formula": "La4RhIrSe2", "space_group": "P2/m", "property": "relaxed structure and formation energy", "method": {"name": "r²SCAN+rVV10", "program": "our DFT code"}, "notes": ["A learned potential took the relaxation's first steps, and DFT finished it. No distortion of lower symmetry was looked for, except any that an order of spins or orbitals brings, so the crystal may be unstable against one.", "The values with spin–orbit coupling rest on a further run, with no atom moved. All the others leave it out. In our tests on six compounds, our DFT code and VASP differed by 0.01 eV per atom on average in the coupling's effect on the formation energy.", "The hull is built from a list of measured and predicted phases of these elements, in the same method. Most of those were relaxed by a learned potential and then loosely by DFT, which in a few left the potential's cell as it was.", "In our tests the cohesive energies of 22 transition metals missed by 0.4 eV per atom on average, and a compound carries its elements' errors in proportion.", "The states at the Fermi level are averaged over about 0.1 eV.", "A label such as La1 counts that element's sites, in the structure's order.", "Our list of phases has no other structure of this formula, so none was compared."], "values": {"formation_energy_eV_per_atom": -1.473, "energy_above_hull_meV_per_atom": 55, "cohesive_energy_eV_per_atom": 5.94, "band_gap_eV": 0.0, "states_at_fermi_level_per_eV_per_atom": 0.63, "unenhanced_sommerfeld_coefficient_mJ_per_K2_per_mol_of_atoms": 1.48, "density_g_per_cm3": 7.64, "volume_Å3_per_atom": 27.4, "magnetic_order": "none", "formation_energy_with_spin_orbit_eV_per_atom": -1.458, "band_gap_with_spin_orbit_eV": 0.0, "states_at_fermi_level_with_spin_orbit_per_eV_per_atom": 0.64, "dimensions_of_bonding": 3, "is_polar": false, "nearest_neighbours_Å": {"La–Ir": 2.9, "La–Rh": 2.91, "La–Se": 3.13}, "neighbours": {"La1": "2 Ir at 2.91 Å, 1 Rh at 2.91 Å and 3 Se at 3.13 Å", "La2": "1 Ir at 2.90 Å, 2 Rh at 2.92 Å and 3 Se (2 at 3.13 and 1 at 3.14 Å)", "Rh": "6 La (2 at 2.91 and 4 at 2.92 Å) [octahedron]", "Ir": "6 La (2 at 2.90 and 4 at 2.91 Å) [octahedron]", "Se1": "6 La (4 at 3.13 and 2 at 3.14 Å) [SeLa₆ octahedron, angles 83 to 97°]", "Se2": "6 La at 3.13 Å [SeLa₆ octahedron, angles 83 to 97°]"}, "lowest_mixture_of_other_formulas": [{"formula": "La6IrSe5", "space_group": "C2/m", "share_of_atoms": 0.6, "formation_energy_eV_per_atom": -2.033, "structure_is_from": "Alexandria"}, {"formula": "La4Rh3Ir", "space_group": "P2/m", "share_of_atoms": 0.333, "formation_energy_eV_per_atom": -0.775, "structure_is_from": "our own calculations"}, {"formula": "LaIr", "space_group": "P6_3/mmc", "share_of_atoms": 0.067, "formation_energy_eV_per_atom": -0.748, "structure_is_from": "Alexandria"}], "energy_above_that_mixture_meV_per_atom": 55}, "structure": {"cell": {"a": 7.217, "b": 4.164, "c": 7.676, "beta": 108.14}, "sites": [["La", "2m", 0.2588, 0, 0.7748], ["La", "2n", 0.2434, 0.5, 0.2253], ["Rh", "1a", 0, 0, 0], ["Ir", "1e", 0.5, 0.5, 0], ["Se", "1f", 0, 0.5, 0.5], ["Se", "1g", 0.5, 0, 0.5]], "relaxed_in": "r²SCAN+rVV10", "before_relaxation": {"source": "a calculated one from the Alexandria database", "space_group": "P2/m", "cell": {"a": 7.26, "b": 4.199, "c": 7.721, "beta": 108.29}, "sites": [["La", "2m", 0.2595, 0, 0.7739], ["La", "2n", 0.2434, 0.5, 0.2263], ["Rh", "1a", 0, 0, 0], ["Ir", "1e", 0.5, 0.5, 0], ["Se", "1f", 0, 0.5, 0.5], ["Se", "1g", 0.5, 0, 0.5]]}}, "notes_on_the_results": {"notes": ["Through its 3 Se, each La shares edges with 3 La, and corners with 9 La (La–Se–La 83 to 180°). That count leaves out Rh and Ir.", "The formation energy is relative to double hcp La, fcc Rh, fcc Ir and trigonal Se.", "No lower state came from starting with parallel or opposed spins."], "on_the_method": {"known_error": "On compounds with a large volume per atom in our tests, it missed measured formation enthalpies by 0.06 eV per atom and volumes by 1.7% on average. Its competing phases and elements may have used any of our builds. Put on one zero, their energies agreed within 0.13 meV per atom in nine of ten, but about one magnetic run in fifty ended in another state."}}, "run_times": {"relaxation_and_ground_state": ["The learned potential PET-MAD, first guess at the structure, which DFT may not use (8 atoms): 12 s on 4 vCPUs (AMD EPYC).", "Our DFT code, r²SCAN+rVV10 single point, 2 runs (8 atoms): 12 s (144 k-points, light settings) and 23 s (48 k-points, spin-polarised) on 4 vCPUs (AMD EPYC).", "Our DFT code, r²SCAN+rVV10 single point, 9 runs: from 8 s (8 atoms, 144 k-points, spin-polarised, light settings) to 22 s (16 atoms, 72 k-points, spin-polarised, light settings) on 16 vCPUs (AMD EPYC), summing to 2.0 min.", "Our DFT code, r²SCAN+rVV10 relaxation (8 atoms, 168 k-points, 5 steps): 14 s on 16 vCPUs (AMD EPYC).", "Our DFT code, r²SCAN+rVV10 single point with band energies (8 atoms, 200 k-points, bands at 295 k-points): 17 s on 16 vCPUs (AMD EPYC).", "Our DFT code, r²SCAN+rVV10 single point with density of states (8 atoms, 96 k-points, 768-point k-mesh for the density of states): 13 s on 16 vCPUs (AMD EPYC).", "Our DFT code, r²SCAN+rVV10+SOC single point with density of states (8 atoms, 96 k-points, 768-point k-mesh for the density of states): 57 s on 16 vCPUs (AMD EPYC).", "Together these used 62 vCPU-minutes."]}}